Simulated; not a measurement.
{"material": "amorphous SiO₂/largely crystalline HfO₂ with an oxide layer of 50% Rb and 50% Sr, at 10.9×10¹⁴ cations/cm²", "family": "thinner and thicker dipole layers between amorphous silica and largely crystalline hafnia", "design": {"dopant": "Rb", "codopant": "Sr", "share": 50, "cations": 12}, "added_cations_1e14_per_cm2": {"Rb": 5.44, "Sr": 5.44}, "method": "Learned potentials made this structure. NEP89 quenched the two films, and PET-MAD relaxed them, and then, with every mass set to 25 u, melted the middle of the stack at 5000 K, held it at 3200 K for 4.5 ps, cooled it to 1400 K in 9 ps and then to 100 K, and relaxed it. r²SCAN at 500 eV (PAW, Γ point, dipole correction) then relaxed it for up to 12 steps, towards 0.12 eV/Å. Atoms tagged 0 stayed where the potentials put them, and those tagged 2 moved as one body. The undoped stacks' and crystalline oxides' values were calculated beforehand in the DFT code, with the same PAW files. A threshold shift is the vacuum step of a blank, which is the same stack with a layer of HfO₂, less this stack's. The blank's layer has as many cations as this one. What HSE06 adds to the blank is taken from a blank with eight. No cell was tested for whether bonds still join the silica to the hafnia.", "check_against_measurements": "At this dose the method failed its check. With La, Al and Y, mean shifts from the blank were 0.37 V off, where predicting no shift gives 0.29, though the three came out in the measured order. From the stack with no layer, which wasn't the check's zero, they were 0.20 V off. The measured values were interpolated or scaled from other doses, and the other elements and quantities are unchecked at this one. No measured shift was compared for Rb. Measured with Sr alone, in other stacks: the most negative of five caps of unknown dose (Kirsch et al., Applied Physics Letters, 2008), whose shifts were 0.25 to 0.6 V in size (Sivasubramani et al., VLSI Symposium 2007).", "limits": "There is no silicon channel, gate metal or fixed charge, and the layer was put at the interface by hand. The potentials have no explicit long-range electrostatics. PET-MAD's energies favour large dipoles more than r²SCAN's do, so it probably exaggerates differences between layers. The slab's free faces can set its gap. The melt's height is fixed by an assumed volume for each oxide, which the added thickness mostly repeats.", "note": "This is one small glass. Its step scatters from glass to glass by 0.6 to 1.2 V, depending on the layer, so only the mean of many is a prediction. A state's shares are as the DFT code divides it among the atoms, and another division would give other shares.", "zero_of_the_shifts": "The blank only adds HfO₂ to HfO₂, which should shift nothing, yet its vacuum step lies 0.41 ± 0.05 V from that of the stack with no layer, for an unknown cause. So the zero of these shifts is unsure by about that much, and those from the blank were mostly more negative than the measured ones.", "threshold_shift_of_all_cells_V": {"mean": -2.36, "standard_error": 0.113, "cells": 120, "mean_from_the_stack_with_no_layer": -1.944}, "r2SCAN": {"vacuum_step_hafnia_less_silica_eV": 1.141, "slab_gap_eV": 2.536, "highest_filled_state_shares": {"O": 0.92, "Si": 0.0, "Hf": 0.05, "Sr": 0.01, "Rb": 0.02}, "lowest_empty_state_shares": {"O": 0.67, "Si": 0.26, "Hf": 0.0, "Sr": 0.05, "Rb": 0.02}, "threshold_shift_V": -2.593, "largest_force_left_eV_per_angstrom": 0.115, "dopants": {"Rb": {"effective_coordination_number": 5.5, "oxygen_bond_angstrom": 2.872, "share_of_its_oxygens_on_Si": 0.71, "share_of_its_oxygens_on_Hf": 0.33}, "Sr": {"effective_coordination_number": 4.26, "oxygen_bond_angstrom": 2.453, "share_of_its_oxygens_on_Si": 0.65, "share_of_its_oxygens_on_Hf": 0.4}}, "Si_O_Si_bridges": 41, "oxygens_on_one_Si": 14, "O_O_bonds": 0}, "structure_from_the_learned_potentials": {"cell_angstrom": [10.5, 10.5, 31.0], "elements": "O Si O Si O O Si Si O Si O Si O O O O Si O O O O Si Si O O O Si O O O O O Si O O O O Si O O O O Si O O Si Si Si O O O Si O O Si O O O O O O Si Si O O O O O Si Si Si Si O O O O O Hf O Hf O Hf O O O O Hf O O O Hf O O O Hf Hf O O O O O Hf O O O Hf O O O O O Hf Hf Hf Hf Hf Hf O O Hf O O O O Hf Hf O Hf O O Hf O Hf O O O O Hf Hf Hf O O O O Sr O Sr Rb Sr O O Rb O Rb Sr O O O Sr Rb Sr Rb O O Rb", "tags": "110001111000001110101000011001101010100010010100000011001001111111111100121211121111221212211211111221221222122112122122212212122222111122121211111111111111111111111", "positions_angstrom": [[4.657, 7.163, 15.752], [7.159, 5.804, 12.814], [5.775, 4.204, 5.736], [0.482, 7.724, 6.379], [7.397, 4.171, 7.745], [2.573, 3.928, 10.243], [5.767, 0.893, 10.296], [3.702, 7.754, 11.708], [3.994, 8.076, 13.242], [7.151, 4.893, 6.299], [1.87, 5.605, 8.614], [2.647, 4.184, 8.625], [4.549, 8.046, 6.637], [10.038, 4.964, 7.61], [6.327, 6.982, 13.631], [4.99, 7.785, 10.736], [6.149, 6.849, 10.095], [0.224, 9.252, 5.834], [7.562, 7.679, 9.94], [6.677, 8.81, 7.75], [8.674, 6.234, 12.77], [1.114, 0.074, 6.287], [10.056, 5.0, 5.979], [2.691, 8.866, 8.54], [0.391, 0.531, 7.655], [1.598, 0.315, 15.089], [0.51, 4.785, 18.106], [0.072, 7.45, 7.954], [1.223, 1.496, 5.506], [0.09, 5.532, 10.22], [0.692, 0.979, 12.483], [8.544, 4.627, 5.475], [2.969, 9.948, 9.778], [0.797, 4.043, 5.499], [3.428, 4.712, 13.895], [3.434, 2.932, 5.79], [6.61, 2.271, 9.734], [5.918, 7.465, 7.268], [4.088, 4.281, 7.889], [10.306, 6.548, 5.497], [5.434, 1.413, 11.751], [8.363, 1.619, 7.84], [0.286, 5.98, 8.635], [0.332, 2.901, 10.73], [2.669, 10.062, 6.34], [5.186, 7.885, 14.391], [9.507, 0.617, 8.463], [7.537, 9.067, 9.095], [5.611, 6.534, 8.56], [2.092, 7.518, 6.327], [8.942, 9.605, 8.567], [4.738, 3.371, 6.693], [6.825, 4.325, 13.305], [9.795, 0.841, 10.064], [7.131, 2.637, 8.23], [1.788, 3.089, 7.752], [6.414, 5.694, 11.193], [5.706, 2.26, 7.463], [6.842, 6.506, 6.331], [1.856, 3.8, 18.232], [4.393, 0.232, 9.605], [0.617, 1.295, 10.908], [0.289, 0.436, 14.138], [2.789, 8.981, 11.113], [2.929, 6.327, 11.755], [1.891, 0.637, 10.11], [6.87, 10.205, 10.055], [5.518, 9.406, 14.741], [2.32, 5.633, 13.212], [1.052, 4.315, 10.906], [1.808, 2.898, 6.115], [3.081, 8.616, 6.975], [5.567, 0.492, 21.836], [2.064, 9.002, 25.521], [0.301, 3.118, 20.142], [5.564, 9.0, 25.517], [5.594, 8.037, 21.492], [0.323, 6.889, 21.289], [9.092, 7.945, 21.542], [3.815, 2.603, 25.083], [7.083, 3.017, 20.102], [3.704, 1.38, 21.41], [7.372, 8.181, 19.664], [2.051, 7.938, 21.541], [3.817, 4.072, 23.692], [7.316, 4.071, 23.702], [5.539, 4.452, 19.84], [2.073, 6.559, 25.466], [3.798, 8.198, 19.694], [0.314, 4.075, 23.705], [7.314, 2.598, 25.088], [1.998, 5.415, 21.859], [0.483, 5.541, 19.633], [9.064, 6.558, 25.473], [3.816, 6.92, 21.333], [0.297, 1.582, 21.435], [3.843, 0.224, 19.814], [0.301, 8.241, 19.709], [3.7, 5.522, 19.878], [2.068, 3.751, 25.513], [7.318, 1.346, 23.502], [5.552, 9.442, 19.871], [3.822, 6.6, 23.507], [0.307, 1.349, 23.507], [9.524, 4.074, 18.09], [5.567, 5.19, 23.99], [0.312, 9.321, 23.708], [7.317, 6.599, 23.511], [7.39, 5.573, 19.765], [3.813, 9.32, 23.701], [9.062, 3.75, 25.521], [8.962, 4.108, 20.205], [2.207, 4.078, 20.321], [3.816, 7.852, 25.094], [2.044, 9.411, 19.907], [0.314, 7.854, 25.101], [9.064, 5.191, 23.997], [2.064, 0.128, 21.809], [5.566, 1.307, 25.453], [7.314, 7.851, 25.097], [3.813, 1.346, 23.502], [9.054, 0.164, 21.8], [7.316, 9.318, 23.703], [5.566, 6.556, 25.467], [9.095, 9.467, 19.796], [0.313, 2.603, 25.091], [7.285, 0.238, 19.849], [5.565, 10.434, 23.984], [0.316, 6.601, 23.516], [9.062, 9.002, 25.525], [2.063, 10.438, 23.99], [5.562, 3.748, 25.514], [7.356, 6.92, 21.331], [9.006, 2.684, 21.687], [4.139, 3.006, 20.267], [9.13, 5.412, 21.768], [2.062, 1.311, 25.458], [9.063, 10.438, 23.991], [7.433, 1.422, 21.415], [2.067, 5.191, 23.991], [5.43, 4.766, 17.908], [9.06, 1.308, 25.464], [2.102, 2.63, 21.73], [5.592, 5.447, 21.764], [0.469, 1.062, 17.452], [9.754, 1.48, 14.813], [3.784, 9.462, 16.617], [0.374, 8.171, 16.38], [4.865, 3.806, 12.07], [0.326, 0.356, 19.868], [5.684, 9.303, 17.928], [9.782, 4.42, 14.823], [1.2, 4.635, 12.456], [6.932, 1.742, 17.637], [3.352, 5.164, 16.51], [1.466, 6.679, 14.022], [9.174, 9.925, 17.902], [10.112, 9.504, 13.794], [6.516, 6.972, 17.689], [3.562, 0.36, 13.282], [10.445, 7.663, 12.427], [7.984, 9.785, 15.459], [1.956, 9.756, 17.979], [0.87, 5.671, 16.841], [8.157, 1.934, 12.517]]}, "structure_after_r2SCAN": {"cell_angstrom": [10.5, 10.5, 31.0], "elements": "O Si O Si O O Si Si O Si O Si O O O O Si O O O O Si Si O O O Si O O O O O Si O O O O Si O O O O Si O O Si Si Si O O O Si O O Si O O O O O O Si Si O O O O O Si Si Si Si O O O O O Hf O Hf O Hf O O O O Hf O O O Hf O O O Hf Hf O O O O O Hf O O O Hf O O O O O Hf Hf Hf Hf Hf Hf O O Hf O O O O Hf Hf O Hf O O Hf O Hf O O O O Hf Hf Hf O O O O Sr O Sr Rb Sr O O Rb O Rb Sr O O O Sr Rb Sr Rb O O Rb", "tags": "110001111000001110101000011001101010100010010100000011001001111111111100121211121111221212211211111221221222122112122122212212122222111122121211111111111111111111111", "positions_angstrom": [[5.115, 7.16, 15.609], [7.156, 5.684, 12.71], [5.775, 4.204, 5.736], [0.482, 7.724, 6.379], [7.397, 4.171, 7.745], [2.595, 3.931, 10.227], [5.74, 0.897, 10.267], [3.751, 7.764, 11.675], [4.086, 7.981, 13.216], [7.151, 4.893, 6.299], [1.87, 5.605, 8.614], [2.647, 4.184, 8.625], [4.549, 8.046, 6.637], [10.038, 4.964, 7.61], [6.55, 7.085, 13.34], [5.053, 7.805, 10.715], [6.17, 6.826, 10.089], [0.224, 9.252, 5.834], [7.591, 7.667, 9.922], [6.677, 8.81, 7.75], [8.721, 5.843, 12.607], [1.114, 0.074, 6.287], [10.056, 5.0, 5.979], [2.691, 8.866, 8.54], [0.391, 0.531, 7.655], [1.439, 0.438, 14.896], [1.008, 4.676, 17.76], [0.072, 7.45, 7.954], [1.223, 1.496, 5.506], [0.09, 5.58, 10.216], [0.728, 1.178, 12.385], [8.544, 4.627, 5.475], [2.994, 9.975, 9.759], [0.797, 4.043, 5.499], [3.395, 4.935, 13.88], [3.434, 2.932, 5.79], [6.618, 2.264, 9.721], [5.918, 7.465, 7.268], [4.088, 4.281, 7.889], [10.306, 6.548, 5.497], [5.314, 1.424, 11.687], [8.363, 1.619, 7.84], [0.286, 5.98, 8.635], [0.329, 2.96, 10.532], [2.669, 10.062, 6.34], [5.427, 7.915, 14.215], [9.507, 0.617, 8.463], [7.537, 9.067, 9.095], [5.611, 6.534, 8.56], [2.092, 7.518, 6.327], [8.942, 9.605, 8.567], [4.738, 3.371, 6.693], [6.589, 4.334, 13.329], [9.796, 0.853, 10.041], [7.131, 2.637, 8.23], [1.788, 3.089, 7.752], [6.415, 5.595, 11.089], [5.706, 2.26, 7.463], [6.842, 6.506, 6.331], [2.388, 3.736, 17.867], [4.408, 0.248, 9.488], [0.634, 1.367, 10.816], [0.161, 0.54, 13.93], [2.889, 9.044, 11.107], [2.98, 6.336, 11.616], [1.898, 0.658, 10.036], [6.861, 10.208, 10.042], [5.723, 9.455, 14.484], [2.284, 5.759, 13.095], [1.058, 4.338, 10.871], [1.808, 2.898, 6.115], [3.081, 8.616, 6.975], [6.167, 0.32, 21.456], [2.662, 8.849, 25.163], [0.898, 2.953, 19.762], [6.162, 8.847, 25.158], [6.182, 7.886, 21.153], [0.907, 6.75, 20.96], [9.701, 7.813, 21.248], [4.413, 2.45, 24.725], [7.662, 2.9, 19.785], [4.31, 1.23, 21.037], [8.002, 8.046, 19.399], [2.657, 7.791, 21.186], [4.415, 3.919, 23.334], [7.914, 3.918, 23.343], [6.131, 4.305, 19.495], [2.671, 6.406, 25.107], [4.406, 8.087, 19.314], [0.912, 3.922, 23.346], [7.911, 2.445, 24.729], [2.586, 5.266, 21.473], [0.932, 5.391, 19.29], [9.661, 6.405, 25.114], [4.409, 6.776, 20.958], [0.893, 1.459, 21.102], [4.477, 0.102, 19.407], [0.897, 8.093, 19.379], [4.276, 5.393, 19.463], [2.666, 3.598, 25.154], [7.916, 1.193, 23.143], [6.216, 9.327, 19.601], [4.42, 6.447, 23.148], [0.904, 1.196, 23.148], [10.06, 3.879, 17.728], [6.165, 5.036, 23.631], [0.91, 9.168, 23.349], [7.915, 6.446, 23.152], [7.991, 5.44, 19.426], [4.411, 9.167, 23.342], [9.66, 3.597, 25.162], [9.56, 3.98, 19.883], [2.797, 3.928, 19.964], [4.413, 7.698, 24.735], [2.613, 9.276, 19.593], [0.912, 7.701, 24.742], [9.662, 5.038, 23.638], [2.693, -0.021, 21.436], [6.163, 1.154, 25.095], [7.912, 7.698, 24.739], [4.411, 1.192, 23.143], [9.642, 0.04, 21.454], [7.914, 9.165, 23.344], [6.164, 6.403, 25.108], [9.697, 9.34, 19.506], [0.91, 2.45, 24.733], [7.907, 0.136, 19.5], [6.163, 10.281, 23.626], [0.914, 6.448, 23.157], [9.66, 8.849, 25.167], [2.66, 10.285, 23.631], [6.16, 3.595, 25.155], [7.969, 6.768, 21.019], [9.611, 2.56, 21.34], [4.715, 2.878, 19.906], [9.713, 5.278, 21.432], [2.66, 1.158, 25.099], [9.66, 10.285, 23.632], [8.03, 1.304, 21.071], [2.665, 5.038, 23.632], [6.083, 4.61, 17.555], [9.658, 1.154, 25.106], [2.704, 2.481, 21.362], [6.164, 5.297, 21.391], [0.962, 1.028, 17.277], [9.553, 1.534, 14.554], [4.476, 9.404, 16.684], [0.906, 8.191, 16.069], [4.684, 3.824, 12.088], [0.917, 0.199, 19.579], [6.461, 9.14, 17.663], [9.99, 4.319, 14.742], [1.283, 4.574, 12.414], [7.747, 1.883, 17.2], [3.886, 5.166, 16.412], [1.325, 6.873, 13.631], [9.753, 9.811, 17.619], [10.036, 9.629, 13.43], [7.183, 6.807, 17.437], [3.56, 0.304, 13.388], [10.121, 7.672, 12.22], [8.198, 9.623, 15.431], [2.466, 9.701, 17.671], [1.296, 5.608, 16.512], [8.082, 2.088, 12.391]]}, "run_times": ["melt and quench of 2 cells with the learned potential PET-MAD, 64 runs (165 atoms): 2,137 to 5,387 s each on 4 vCPUs (AMD EPYC, Intel Xeon).", "r²SCAN relaxation, 121 runs (165 atoms): 129 to 1,321 s each on 16 vCPUs (AMD EPYC, Intel Xeon).", "HSE06 single point, 4 runs (165 atoms): 450 to 978 s each on 16 vCPUs (AMD EPYC, Intel Xeon)."]}